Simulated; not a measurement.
{"formula": "Ca2CrVO6", "space_group": "P2_1/c", "property": "magnetic ordering temperature, exchange couplings and magnons", "method": {"name": "r²SCAN linear response, with a classical Monte Carlo", "program": "The DFT code and UppASD 6.0.2", "known_error": "On insulators it came within a fifth of the measured ordering temperature for 10 of 16 in our first test, but within a quarter for only 3 of 11 in a second, where it gave 0.5 to 5 times the measured one."}, "notes": ["These values belong to the calculated collinear order, which may well not be the real one, and another order would have others.", "The spins are turned slightly, with all the electrons free to relax, and the energy is mapped on E = −Σ J e·e over pairs of unit vectors, so a positive J favours parallel spins.", "The response is on a k-mesh of 140 points, with 212 empty bands and a smearing of 0.05 eV.", "The response leaves out the U with which the crystal was relaxed.", "The model leaves out anisotropy, which can hold a collinear order against a small gain.", "The Curie–Weiss temperature is much rougher than an ordering temperature, and can have the wrong sign where couplings compete.", "A coupling's neighbours are the number of such pairs that an atom of its first site has, on average.", "With the same couplings, quantum spins S would have mean-field and Curie–Weiss temperatures (S + 1)/S times as large as these classical ones.", "For Cr, Mn, Fe and Ni, r²SCAN's couplings are about 1.1 to 1.7 times too strong (judging by Alaei et al., arXiv:2504.15764). Classical spins order too low, which partly hides that in the temperature.", "The remaining notes are on the crystal's structure and ground state.", "In our tests on oxides, the gap in r²SCAN with a U missed measured ones by 0.5 eV on average, and was about as often too wide as too narrow.", "r²SCAN+U can choose the wrong magnetic order, or give one to a crystal that really has none."], "caution": "Some of these results are doubtful; see the notes after them.", "values": {"neel_temperature_K": null, "mean_field_temperature_K": null, "curie_weiss_temperature_K": -265, "model_keeps_the_order": false, "magnon_bandwidth_meV": null, "mean_spins_with_what_they_induce_μB": {"Cr": 2.89}, "chief_couplings": [{"pair": "Cr–Cr", "distance_Å": 5.29, "neighbours": 2, "spins": "parallel", "J_meV": -6.62}, {"pair": "Cr–Cr", "distance_Å": 5.32, "neighbours": 8, "spins": "opposed", "J_meV": -5.24}, {"pair": "Cr–Cr", "distance_Å": 5.35, "neighbours": 2, "spins": "parallel", "J_meV": -7.57}, {"pair": "Cr–Cr", "distance_Å": 7.53, "neighbours": 2, "spins": "parallel", "J_meV": 0.4}, {"pair": "Cr–Cr", "distance_Å": 7.53, "neighbours": 2, "spins": "parallel", "J_meV": 0.25}]}, "structure": {"cell": {"a": 5.29, "b": 5.354, "c": 9.18, "beta": 125.14}, "sites": [["Ca", "4e", 0.2569, 0.0397, 0.7495], ["Cr", "2a", 0, 0, 0], ["V", "2d", 0.5, 0, 0.5], ["O", "4e", 0.1872, 0.014, 0.2559], ["O", "4e", 0.2522, 0.7057, 0.0352], ["O", "4e", 0.332, 0.2174, 0.0364]], "relaxed_in": "r²SCAN+U (U = 1 eV on Cr and 1 eV on V)", "starting_structure": "a calculated one from the Alexandria database"}, "ground_state": {"method": "r²SCAN+U", "program": "dft", "energy_above_hull_meV_per_atom": 41, "magnetic_order": "antiferromagnetic"}, "notes_on_the_results": {"notes": ["In this calculation it is an insulator.", "All of one atom's couplings add up to: Cr +16.1 meV. In such a sum each counts as positive where it favours this order. The model fades them out between 7 and 14 Å, and each sum is of the faded ones, though the chief couplings are given whole. In the model, parallel spins lie 42 meV per spin above this order, with the structure held.", "Cooled in UppASD, the model ends in another collinear order, 7.3 meV per spin below this order. That gain is 47.6% of the cooled state's energy. In that state the Cr–Cr pairs at 5.32 Å that are opposed in this order have a mean cosine of 0.00, and the Cr–Cr pairs at 5.35 Å that are parallel in this order have a mean cosine of −1.00.", "In a classical Monte Carlo (UppASD) the cooled state orders at 63 K, against 119 K in mean field. Since that state isn't the collinear order that was calculated, neither of its temperatures is given as a value. Couplings from small turns may not hold so far from the calculated order, so they suggest only that turning some spins would lower it.", "In our tests this response put near neighbours' couplings up to about 4 meV too far in favour of the order that it started from. With couplings as weak as these, that can decide whether the order is stable, and raise its temperature and its magnons' energies and speeds."]}, "run_times": {"this_property": ["r²SCAN single point (20 atoms, 72 k-points, spin-polarised, light settings): 11 s on 16 vCPUs (AMD EPYC).", "r²SCAN single point with exchange couplings (20 atoms, 140 k-points, spin-polarised): 5.2 min on 16 vCPUs (AMD EPYC).", "UppASD, classical Heisenberg Monte Carlo temperature scan with the model's ground state (2 spins and 86 couplings per cell, supercells of some thousands of spins): 32 s on 16 vCPUs (AMD EPYC).", "Together these used 95 vCPU-minutes."]}}